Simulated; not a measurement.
{"step": "RuCp2* → Ru(Cp)* + (Cp)*", "covered_by": "H*, 16 in the cell, or 10.1 a nm²", "abbreviations": {"Cp": "cyclopentadienyl, C5H5"}, "face": "Ru(0001)", "about": "Part of a network of reactions for the thermal atomic layer deposition of Ru on itself. The slab was cut from the crystal at rev-vdW-DF2's lattice (a = 2.711, c = 4.276 Å), and is 6.4 Å thick, with its lowest 50% of atoms held. In rev-vdW-DF2's tests of this slab with Cl, CO and an adatom, a finer k-mesh than the energies' moved an energy of adsorption by up to 0.01 eV (0.5%), a wider cell (where the site was the same) by 0.01 eV (0.6%), and more held layers by 0.07 eV (3.3%), where the percentages are of those energies' mean size.", "method": "Plane-wave PAW DFT in our DFT code. rev-vdW-DF2 made the structures and vibrations, from starts that learned potentials proposed, and r²SCAN+rVV10, optB88-vdW and RPBE are single points on those structures. optB88-vdW is close kin to rev-vdW-DF2, so their agreement shows little. RPBE has no dispersion, so it binds large fragments too weakly, to the slab and to each other. A star marks what is adsorbed. Energies are electronic, with no zero-point energy unless they say so. PET-MAD ran with D3 dispersion. The slab is Ru100, with its lowest 50 atoms held, in a cell of 1.59 nm² by 27.5 Å, with a dipole correction. Its k-mesh is 2×2 shifted for structures and 3×3 shifted for energies, which are extrapolated from a Gaussian smearing of 0.2 eV. Each energy had a search for lower electronic states. rev-vdW-DF2's also tested for a magnet, and the other methods have spin only where it found one. In a bond or a structure the slab's atoms are marked (s) and the layer's (l), and z is from the slab's highest atom under the layer alone. Atoms count as bonded within 1.22 times the sum of their covalent radii plus 0.1 Å, and hollows of different stacking aren't told apart. Wavenumbers are with the slab held still, so by the reduced mass the stretch of a bond to one of its atoms is too low, by up to about half where that atom is much the lighter. The layer is held still too, so the stretch of a heavy atom's bond to one of its light atoms can be several times too low. The layer's copies are spectators, and whatever the equation names is added to them. Every structure has that same count, which stay whole on the slab but are arranged anew, and its energy is taken against the layer alone, as its own search arranged it, which needn't be the lowest way. What is added can squeeze the spectators into the rest of a small cell, which can cost more than on a wide face at this coverage. Only a metal atom that is added, bare or in a complex, may bond to spectators, and not if one of its ligands is their like. Any other bond to one counts as another species, and so as another step. Whether such a layer would form, or last at a process's temperature, isn't tested here. Each reactant and product is at its lowest found, in a cell of its own with the whole layer. But RuCp2* was sought by landing the free molecule, so a lower form may lie behind a barrier. A path may pass through such a form, and the values still count from the given one.", "the_layer_alone_in_rev-vdW-DF2": {"copies_by_their_bonds": {"H to 3 Ru": 16}}, "search": "The learned potential PET-MAD began 32 scans, tried tops in 112 further arrangements of the spectators, and refined the lowest. DFT tried 3 of its lowest paths, and a lower one may exist. Moves between sites, of the spectators too, are taken to be faster than the step.", "known_errors": ["Against 15 barriers of small molecules on Ru, Rh, Ir and NiAl, derived from measurements (three are those of functionals that match molecular beams, one of them RPBE), the mean absolute error was 0.41 eV (46% of the mean size) in rev-vdW-DF2, 0.50 (55%) in r²SCAN+rVV10, 0.35 (39%) in optB88-vdW and 0.16 (18%) in RPBE. On average rev-vdW-DF2 put the 7 from the gas 0.56 eV (77%) too low, the 5 splittings on the surface 0.29 eV (31%) too low and the 3 recombinations 0.28 eV (22%) too high. In rev-vdW-DF2, 29 differences between them of over 0.2 eV (0.87 on average) were 58% off, and 86% had the right sign. So rev-vdW-DF2 missed our pass mark (0.2 eV and 25%, with differences under 50% off and 85% right in sign). RPBE met it. Trends between faces are barely tested. No measured case had a halogen, a precursor or a large ligand, or was on Mo or a silicide.", "In all 26 whole reactions that were checked against tabulated enthalpies (of metal halides, carbonyls and RuO₄), all four methods put the way from the gaseous precursor to the film too far uphill, by a mean 1.6 to 1.9 eV a molecule (47% to 57% of the mean size). Their spread doesn't show this error, and how it's shared among the steps is unknown.", "That check is of clean faces. Among spectators only two values were checked, water's binding among O on Ru and CO's barrier to burning among O on Rh (with 0.44 of a layer, against the measured 0.5), and the mean absolute error was 0.18 eV (20% of the mean size) in rev-vdW-DF2, 0.33 (37%) in r²SCAN+rVV10, 0.18 (21%) in optB88-vdW and 0.27 (30%) in RPBE. These are too few for a pass.", "A lower arrangement may exist. A fragment that is no step's reactant has seldom had such a start.", "Of 161 random states and tops on covered faces, a search twice as long from another seed found one lower by over 0.1 eV for 29 (18%), by 1.12 eV at most, and only a higher one for 25. It found one for 1 of the 2 that had none.", "In 14 random cases with no spin in the narrower cells, VASP's r²SCAN+rVV10 gave the saddles' heights over their two ends within 0.008 eV of this program's on average (1.0% of their mean size), and 0.04 eV at worst."], "outcome": "The top is a saddle that was converged on DFT's forces, with a negative curvature along its mode. DFT relaxations from its two sides gave the structures before and after it. Those could stop at 0.05 eV/Å, so either may be a shelf and no true minimum. It's the highest point of a path of several stages, not all of which DFT followed. The reactants are still whole on both sides of this saddle, so it only changes how they're bound. ", "top_above_the_reactants_eV": {"covered": {"rev-vdW-DF2": 1.42, "r²SCAN+rVV10": 1.47, "optB88-vdW": 1.44, "RPBE": 1.72, "range": "0.30 eV, 20% of their mean size (0.05 eV without RPBE)"}, "clean": {"rev-vdW-DF2": 1.19, "r²SCAN+rVV10": 1.26, "optB88-vdW": 1.21, "RPBE": 1.25}}, "top_above_the_free_molecule_eV": {"covered": {"rev-vdW-DF2": 0.49, "r²SCAN+rVV10": 0.24, "optB88-vdW": 0.55, "RPBE": 2.36, "range": "2.12 eV, 233% of their mean size (0.31 eV without RPBE)", "signs": "agree"}, "clean": {"rev-vdW-DF2": 0.08, "r²SCAN+rVV10": -0.18, "optB88-vdW": 0.15, "RPBE": 1.78}}, "rise_of_the_top_from_the_clean_face_eV": {"rev-vdW-DF2": 0.41, "r²SCAN+rVV10": 0.41, "optB88-vdW": 0.4, "RPBE": 0.58, "range": "0.18 eV, 40% of their mean size (0.01 eV without RPBE)", "signs": "agree"}, "rates": {"about": "By transition-state theory, at kT/h over the highest in free energy of the top and the two sides, with no tunnelling, diffusion or count of equivalent paths. Where two fragments meet, a constant is per site, and is to be multiplied by both coverages. The adsorbate's atoms vibrate harmonically on a rigid slab, with imaginary modes and those under 50 cm⁻¹ raised to that, which understates the entropy of what is loosely bound. They leave out the layer's own vibrations and the entropy of its arrangements. The products apart have no energy here, so no rise to them is counted.", "°C": [200, 300, 400], "forward": {"rev-vdW-DF2_zero_point_change_to_the_top_eV": -0.09, "rev-vdW-DF2_prefactor_over_the_top_at_300_°C_per_s": "3.7e+12", "log10_rate_constant_per_s": {"rev-vdW-DF2": [-1.7, 0.8, 2.6], "r²SCAN+rVV10": [-2.2, 0.4, 2.3], "optB88-vdW": [-1.9, 0.6, 2.5], "RPBE": [-4.9, -1.8, 0.3], "range": [3.2, 2.6, 2.3], "range_without_RPBE": [0.5, 0.4, 0.3]}}, "from_the_gas": {"about": "Of an ideal gas that is trapped at every collision, and then either leaves or takes this step, on 15 sites a nm². It assumes a free way to where the path begins, which may be a ready hole in the layer, so the real chance may be orders of magnitude lower.", "collisions_per_site_and_s_at_10_Pa": [5300.0, 4800.0, 4500.0], "log10_chance_per_collision_if_the_way_in_is_free": {"rev-vdW-DF2": [-8.4, -7.5, -6.9], "r²SCAN+rVV10": [-5.7, -5.3, -5.0], "optB88-vdW": [-9.0, -8.0, -7.3], "RPBE": [-28.3, -24.0, -20.9], "range": [22.6, 18.7, 15.9], "range_without_RPBE": [3.3, 2.7, 2.3]}}}, "in_rev-vdW-DF2": {"apart": {"RuCp2*": "C to 1 Ru (×3); H to 1 Ru"}, "along_the_path": {"before": {"eV_against_the_top_on_the_structures_mesh": -1.29, "parting_Ru1–C2_Å": 2.21, "bonded": "C to 1 Ru (×2)"}, "top": {"eV_against_the_top_on_the_structures_mesh": 0.0, "parting_Ru1–C2_Å": 2.2, "bonded": "C to 1 Ru (×5)"}, "after": {"eV_against_the_top_on_the_structures_mesh": -2.28, "parting_Ru1–C2_Å": 2.63, "bonded": "Ru to 3 Ru; C to 1 Ru (×5); Ru to a spectator's H"}}, "at_the_top": {"bonds_to_the_slab_Å": {"C2–Ru(s)": [2.26], "C4–Ru(s)": [2.14], "C6–Ru(s)": [2.3], "C8–Ru(s)": [2.3], "C10–Ru(s)": [2.19]}, "own_bonds_Å": {"Ru1–C2": 2.2, "Ru1–H3": 1.95, "C2–H3": 1.16, "Ru1–C4": 2.35, "C2–C4": 1.49, "C4–C6": 1.48, "C6–C8": 1.43, "C2–C10": 1.46, "C8–C10": 1.47, "Ru1–C12": 2.11, "Ru1–C14": 2.13, "C12–C14": 1.45, "Ru1–C16": 2.15, "C14–C16": 1.43, "Ru1–C18": 2.14, "C16–C18": 1.44, "Ru1–C20": 2.15, "C12–C20": 1.44, "C18–C20": 1.43}, "bader_charge_e": -0.06, "bader_charges_e": {"Ru1": 0.57, "C2": -0.31, "C4": -0.26, "C6": -0.11, "C8": -0.1, "C10": -0.12, "C12": -0.08, "C14": -0.07, "C16": -0.09, "C18": -0.09, "C20": -0.09}, "work_function_eV": {"the_layer_alone": 5.28, "with_it": 3.89}, "wavenumbers_cm-1": "45i 27 43 57 74 85 104 110 171 279 332 391 405 432 436 500 543 548 566 617 701 746 755 766 791 795 803 817 819 843 870 875 887 891 931 964 974 988 1011 1035 1036 1037 1092 1183 1220 1236 1259 1299 1331 1338 1340 1380 1396 2428 2796 3097 3101 3111 3115 3124 3132 3144 3150", "to_the_nearest_spectators_Å": ["H3–H(l) 2.55", "H9–H(l) 2.63", "C8–H(l) 2.63"], "structure_Å": "Ru1 0.00 0.00 3.74; C2 -1.20 0.37 1.94; H3 -0.31 1.08 2.15; C4 -1.12 -1.11 2.00; H5 -0.22 -1.66 2.39; C6 -2.51 -1.59 2.18; H7 -2.74 -2.57 2.60; C8 -3.38 -0.47 2.24; H9 -4.37 -0.49 2.69; C10 -2.59 0.77 2.14; H11 -2.90 1.71 2.60; C12 2.08 -0.25 3.97; H13 2.74 -0.58 3.16; C14 1.73 1.13 4.25; H15 2.06 1.99 3.67; C16 0.83 1.14 5.36; H17 0.37 2.02 5.80; C18 0.63 -0.23 5.78; H19 -0.03 -0.56 6.58; C20 1.42 -1.08 4.94; H21 1.47 -2.17 4.99; Ru(s) -2.19 0.99 0.00; Ru(s) -0.84 -1.40 -0.10; Ru(s) -3.52 -1.36 0.12; H(l) 1.88 1.76 1.04; H(l) -6.29 0.18 1.02; H(l) -4.93 -2.20 0.99"}}, "notes": ["On the clean face, the saddle's mode hardly changes the reacting Ru–C distance, so it's mainly another motion, such as a turn, a slide or an approach to the slab.", "In RPBE the reactant lies above the free molecule at this structure, so barriers and rates from that state mean little there."], "run_times": ["a search for a fragment's layers with the learned potential PET-MAD (138 atoms): 2,236 s on 16 vCPUs (AMD EPYC).", "anneals by molecular dynamics, and relaxations with a learned potential, and not DFT (116 atoms): 110 s on one shared H100.", "relaxations with a learned potential, and not DFT (116 atoms): 1 s on one shared H100.", "rev-vdW-DF2 relaxation of a slab in our DFT code, 5 runs (116 atoms): 65 to 143 s each on 16 vCPUs (AMD EPYC, Intel Xeon).", "rev-vdW-DF2 single point on a slab in our DFT code, with a search for lower electronic states, 4 runs (116 to 137 atoms): 39 to 1,181 s each on 16 vCPUs (AMD EPYC).", "a search for a fragment's poses with the learned potential PET-MAD (121 atoms): 428 s on 16 vCPUs (AMD EPYC).", "a search for a step's saddles with the learned potential PET-MAD, 2 runs (121 to 137 atoms): 3,064 to 6,174 s each on 16 vCPUs (AMD EPYC).", "a search for a fragment's poses among spectators with the learned potential PET-MAD (137 atoms): 304 s on 16 vCPUs (AMD EPYC).", "rev-vdW-DF2 search for a saddle and its ends in our DFT code, with the learned potential PET-MAD choosing the steps (137 atoms): 12,441 s on 16 vCPUs (AMD EPYC).", "r²SCAN+rVV10 single point on a slab in our DFT code, with a search for lower electronic states, 2 runs (116 to 137 atoms): 326 to 605 s each on 16 vCPUs (AMD EPYC).", "optB88-vdW single point on a slab in our DFT code, with a search for lower electronic states, 2 runs (116 to 137 atoms): 128 s each on 16 vCPUs (AMD EPYC).", "RPBE single point on a slab in our DFT code, with a search for lower electronic states, 2 runs (116 to 137 atoms): 71 to 157 s each on 16 vCPUs (AMD EPYC).", "rev-vdW-DF2 force constants of an adsorbate by finite differences in our DFT code, 4 runs (137 atoms): 1,422 to 2,236 s each on 16 vCPUs (AMD EPYC)."]}